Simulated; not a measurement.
{"film": "amorphous In–Zn oxide (In:Zn = 1:1)", "defect": "one added H", "method": "Plane-wave PAW DFT in VASP 6.6.1, with the potentials In_d, Ga_d_GW, Zn, O and H, at 450 eV, in a periodic amorphous cell of about 72 metal atoms, made self-consistent at the one k-point (¼, ¼, ¼). Each run begins with a rough one in PBEsol, which in a charged cell gives a BRMIX warning, as it starts from neutral atoms. Every run is a single point at a structure that r²SCAN relaxed in our DFT code, in a cell that a learned potential had quenched. A defect's structure is a minimum from a search about one site. It needn't be the lowest there, nor its charge the stable one. The cell has one defect for about 100 O, and a uniform background cancels any charge. Its O are matched to the perfect film's by the least movement, which also names any vacant site, and a distance from the defect is from the nearest of that site and its H. r²SCAN and LAK are meta-GGAs, and HSE06 is a screened hybrid. A quadrupole coupling, as NMR sees it, is C_Q = eQV_zz/h, where V_zz is the largest principal value in size of the electric field gradient at the nucleus, with the atoms at rest and no spin. η is that tensor's asymmetry, from 0 to 1, and near 1 the sign of C_Q means little. Q is 2.85783 for ²H, −25.58 for ¹⁷O, 772 for ¹¹⁵In, 107 for ⁷¹Ga and 122 for ⁶⁷Zn, in mb (Pyykkö, Mol. Phys. 116, 1328, 2018), the last good to 8%. The cores are frozen, so their polarisation is left out. The atoms described are any H, any hydroxyl's O, the nearest metal to any H on metal and, where electrons are trapped, the nearby metal or pair of metals whose spheres gain most s electrons in r²SCAN. Beside an H, those must also match the metals that hold the electrons in our DFT code. If that leaves no O or no metal, the most changed one is added, which is that within 4 Å whose 1s level the defect moves most, up or down. In, Ga and Zn count as bonded to O within 2.65, 2.35 and 2.5 Å, and to H within 2.45, 2.2 and 2.25, and H to O within 1.3.", "film's_making": "The film is modelled by 7 cubic, periodic and stoichiometric cells of 162 atoms, with no surface and no hydrogen of their own. A learned potential cooled each from a melt, at 10 K/ps from 1,900 to 700 K, at no pressure. 5 more of this film's cells were dropped for beginning to crystallise. r²SCAN relaxed the cells to zero pressure, though a cube keeps a shear stress of about 1 GPa, and aged them: it put a vacancy (neutral, and +2) or a proton at each O, or a hydride beside each metal atom, relaxed, undid that and relaxed again, and kept any form that was over 0.04 eV lower with no O–O or metal–metal bond. A wider search can still find lower ones. A sputtered or ALD film isn't made so, and its structure may differ.", "known_errors": "Against PySCF's r²SCAN with all electrons in 11 small molecules, the gradients at In, Ga and Zn were on average 10 to 12% too small with the usual potentials, and 2 to 4% with semicore ones, which free the next s and p shells. With either they were about 4% too small at O, and 3% too large at H. In four cells of amorphous InGaZnO₄, semicore potentials raised In's by 10%, Ga's by 9% and Zn's by 4%. No value here is corrected for that. In five defects' cells with the usual potentials, a cutoff of 600 eV or four k-points moved an element's in r²SCAN by under 1% on average. No larger cell was tried, and no second code has repeated a film.", "lab_check": "Against seven measured couplings of Zn, Ga and O in crystalline oxides and hydroxides, r²SCAN's median miss was 20%, which misses our bar of 15%, LAK's 20% and HSE06's 18%. r²SCAN's were 20 to 26% too small at three Ga, 43% at the one Zn, and up to 17% too large at three O. With semicore potentials, which we tried afterwards, its median miss was 18%. We found none at In or H, or in a film.", "series": "Quadrupole couplings: added H atoms in amorphous In–Zn oxide (In:Zn = 1:1)", "cell": {"name": "cell 3, site 153", "atoms_with_no_defect": "In36 Zn36 O90", "side_Å": 12.68, "film's_density_g/cm³": 6.32}, "charge": "−1", "hydrogen_is": "H on metal", "atoms_within_4_Å_of_the_defect_or_described_below,_by_their_numbers_in_this_cell,_xyz_in_Å": "H 162: 0.00 0.00 0.00; Zn 51: 1.00 1.12 -0.75; In 8: -0.85 -1.49 0.54; O 132: -1.06 1.75 -1.32; O 158: 1.14 -2.24 0.04; O 153: 0.81 -0.14 2.43; O 122: 0.81 2.45 0.69; Zn 54: 1.07 -1.58 -1.90; O 104: -0.79 -0.99 -2.42; O 159: -2.67 -0.55 0.23; Zn 63: -1.14 2.49 0.50; Zn 47: -2.36 0.18 -1.55; O 125: 2.89 0.44 0.09; In 10: 2.37 -1.12 1.37; O 142: 1.82 0.22 -2.32; O 81: -1.77 1.40 2.37; Zn 68: 1.20 1.76 2.64; O 110: -1.31 -2.23 2.49; In 12: -0.92 -0.22 3.57; O 148: -1.75 -3.34 -0.23", "about_this_form": ["This form came from a search for H on metal, which usually isn't the lowest at this charge: in r²SCAN a hydroxyl beside a metal–metal bond is often lower."], "nuclei": [{"nucleus": "²H of atom 162", "is": "an H on metal", "neighbours_(and_how_many_O_each_metal_has)": "Zn at 1.68 Å (4 O), In at 1.79 Å (4 O); nearest O at 2.44 and 2.51 Å", "C_Q_MHz": {"r²SCAN": 0.094, "LAK": 0.096, "HSE06": 0.097}, "η": {"r²SCAN": 0.08, "LAK": 0.08, "HSE06": 0.07}}, {"nucleus": "¹⁷O of atom 153", "is": "the most changed O within 4 Å", "neighbours_(and_how_many_O_each_metal_has)": "Zn at 1.96 Å (4 O), In at 2.07 Å (5 O), In at 2.12 Å (5 O)", "from_the_defect_Å": 2.57, "in_the_perfect_film": "Zn at 2.05 Å (4 O), In at 2.12 Å (5 O), In at 2.17 Å (5 O), In at 2.42 Å (5 O)", "moved_from_there_Å": 0.37, "in_the_perfect_film_in_r²SCAN": {"C_Q_MHz": 3.96, "η": 0.38}, "C_Q_MHz": {"r²SCAN": 5.97, "LAK": 5.65, "HSE06": 6.18}, "η": {"r²SCAN": 0.54, "LAK": 0.52, "HSE06": 0.58}}, {"nucleus": "⁶⁷Zn of atom 51", "is": "the nearest metal to an H on metal", "neighbours": "O at 1.97, 1.99, 2.17 and 2.24 Å; H at 1.68 Å; nearest metal Zn at 2.83 Å", "from_the_defect_Å": 1.68, "in_the_perfect_film": "O at 1.95, 1.95, 2.10 and 2.16 Å; nearest metal Zn at 2.88 Å", "moved_from_there_Å": 0.19, "in_the_perfect_film_in_r²SCAN": {"C_Q_MHz": 50.3, "η": 0.45}, "C_Q_MHz": {"r²SCAN": -21.1, "LAK": -21.2, "HSE06": -21.8}, "η": {"r²SCAN": 0.78, "LAK": 0.77, "HSE06": 0.72}}], "other_atoms_within_4_Å": {"columns": "the atom (and its neighbours), its distance from the defect in Å, C_Q in MHz in the perfect film in r²SCAN, the same here in r²SCAN, LAK and HSE06, and η here in r²SCAN", "rows": ["In 8 (4 O and 1 H, was 5 O) 1.79 -297 320 318 334 0.25", "O 132 (InZn3) 2.44 -2.84 -3.22 -3.06 -3.42 0.69", "O 158 (In3Zn) 2.51 -1.94 -1.54 -1.48 -1.66 0.70", "O 122 (InZn3) 2.67 2.88 2.53 2.40 2.63 0.63", "Zn 54 (4 O) 2.70 21.0 23.8 24.3 24.2 0.74", "O 104 (In2Zn2) 2.73 2.67 2.86 2.80 2.89 0.51", "O 159 (In2Zn) 2.74 5.27 4.15 3.87 4.35 0.22", "Zn 63 (4 O) 2.78 20.8 22.6 23.2 23.3 0.70", "Zn 47 (5 O) 2.83 -9.8 10.4 10.7 10.7 0.72", "O 125 (In2Zn2) 2.92 -1.83 -1.85 -1.76 -1.92 0.66", "In 10 (5 O) 2.96 297 -219 -216 -231 0.77", "O 142 (InZn3) 2.96 2.83 2.56 2.54 2.61 0.73", "O 81 (In3Zn) 3.27 -2.78 -2.59 -2.49 -2.72 0.59", "Zn 68 (4 O) 3.40 17.4 19.6 20.2 20.1 0.46", "O 110 (In4) 3.59 2.37 2.56 2.49 2.66 0.75", "In 12 (5 O) 3.69 237 255 254 268 0.97", "O 148 (In3Zn, was In4Zn) 3.78 3.39 3.62 3.44 3.78 0.47"]}, "run_times": ["r²SCAN ground state, with core levels and field gradients, in VASP, 2 runs (162 to 163 atoms): 601 to 647 s each on 16 vCPUs (AMD EPYC, Intel Xeon).", "LAK ground state, with core levels and field gradients, in VASP (163 atoms): 561 s on 16 vCPUs (Intel Xeon).", "HSE06 ground state, with core levels and field gradients, in VASP (163 atoms): 2,690 s on 16 vCPUs (AMD EPYC)."]}